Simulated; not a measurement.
{"formula": "GaSb", "space_group": "F-43m", "property": "a dopant's or impurity's charge states, levels and formation energy", "of": {"defect": "Ta on Ga's site"}, "series": ["Guests on Ga's site in GaSb (F-43m)", "Ta on Ga's site in different crystals"], "results": {"r²SCAN+rVV10": {"method": {"name": "r²SCAN+rVV10 supercell at one k-point, searched from several starting structures in PBEsol, corrected for its size, and set against HSE06's band edges, with the energies of the states that are stable or nearly so from a larger supercell of 128 atoms at four k-points", "program": "VASP 6.6.1 for the supercells and the alignment of the band edges, and our DFT code for the host's permittivities, gap in HSE06 and competing phases, with our own scripts for the search, the relaxations and the size correction", "known_error": "As it's run here, against 33 measured levels of 4d and 5d metals on a site (21 in Si or Ge), this method was 0.18 eV off on average, or 14% of the gap (35% at worst), and mostly too high, where guessing mid-gap is 26% off. Any that it didn't find in the gap (5) count as at its edge. That passed our mark. The tests of the method as it's run here weren't blind: the calculation, and our rules for which values count, were refined after results on those cases had been seen, though nothing was fitted to them. Formation energies were checked only for 8 interstitial 3d metals in Si, and were 0.43 eV (16%) from measured ones on average, and mostly too low.", "formation_energies": "They are VASP's, all raised by 0.01 eV, which is our DFT code's difference from it on single points at a charge of 0, each with its own elements. That is because VASP's PAW files here are lighter."}, "values": {"host_band_gap_in_HSE06_eV": 0.88, "stable_charges": [1, 0], "transition_levels": [{"charges": "+1/0", "above_valence_band_eV": 0.04, "below_conduction_band_eV": 0.83}], "formation_energy_with_fermi_level_at_valence_band_top_eV": {"+2": 3.04, "+1": 2.84, "0": 2.89, "-1": 3.97, "-2": 5.4, "-3": 6.34, "-4": 7.02}, "formation_energy_with_fermi_level_in_mid_gap_eV": 2.89, "growth_for_these_energies": {"favours_the_defect": "most", "chemical_potentials_from_elements_at_0_K_eV": {"Ta": -0.41, "Ga": -0.32}, "in_equilibrium_with": ["solid TaSb₂ from the Materials Project", "solid Ta₃Ga₂ from the Materials Project"]}, "unpaired_electrons": {"+1": 1, "0": 2}}, "bader_charges": {"method": "Bader's partition of r²SCAN+rVV10's density in our DFT code, on VASP's structures and spins, in units of e. They are usually much smaller than formal charges.", "by_the_cell's_charge": {"+1": {"guest": 1.1, "atom_that_it_replaces": 0.37, "nearest_neighbours": [{"element": "Sb", "count": 4, "mean_charge": -0.54, "in_the_perfect_crystal": -0.37}]}, "0": {"guest": 0.99, "atom_that_it_replaces": 0.37, "nearest_neighbours": [{"element": "Sb", "count": 4, "mean_charge": -0.54, "in_the_perfect_crystal": -0.37}]}}}, "second_code": {"method": "Our DFT code repeated the stable states in r²SCAN+rVV10 as single points on VASP's structures and spins, with its own PAW files and its own energies of the elements. It then searched each for a lower electronic state, with the spin free and the atoms held. The structures, the band edges, any change in a larger supercell and any hydrogen-like estimate are taken from the first calculation, so those aren't checked.", "levels_above_valence_band": {"(+1/0)": {"VASP_eV": 0.04, "dft_eV": 0.05, "difference_as_percent_of_the_gap": 0.5}}, "formation_energy_from_the_elements_in_mid_gap": {"VASP_eV": 2.79, "dft_eV": 2.79, "difference_as_percent": 0.2}, "search_by_charge": {"+1": "It found no state more than 0.05 eV lower.", "0": "It found no state more than 0.05 eV lower."}}}, "HSE06": {"method": {"name": "HSE06 supercell at one k-point, with the atoms relaxed from where r²SCAN+rVV10 left them after a search in PBEsol, and corrected for its size, with r²SCAN+rVV10's changes of energy in a larger supercell of 128 atoms at four k-points", "program": "Our DFT code, after the semilocal runs in VASP 6.6.1, with our own scripts for the search, the relaxations and the size correction", "known_error": "As it's run here, against 33 measured levels of 4d and 5d metals on a site (21 in Si or Ge), this method was 0.12 eV off on average, or 10% of the gap (32% at worst), and mostly too high, where guessing mid-gap is 26% off. Any that it didn't find in the gap (6) count as at its edge. That passed our mark. The tests of the method as it's run here weren't blind: the calculation, and our rules for which values count, were refined after results on those cases had been seen, though nothing was fitted to them."}, "values": {"host_band_gap_eV": 0.88, "stable_charges": [0], "transition_levels": []}}, "DD-RSH-CAM": {"method": {"name": "DD-RSH-CAM supercell at one k-point, with the atoms relaxed from where r²SCAN+rVV10 left them after a search in PBEsol, and corrected for its size, with r²SCAN+rVV10's changes of energy in a larger supercell of 128 atoms at four k-points", "program": "Our DFT code, after the semilocal runs in VASP 6.6.1, with our own scripts for the search, the relaxations and the size correction", "known_error": "As it's run here, against 31 measured levels of 4d and 5d metals on a site (21 in Si or Ge), this method was 0.17 eV off on average, or 13% of the gap (32% at worst), and mostly too high, where guessing mid-gap is 25% off. Any that it didn't find in the gap (6) count as at its edge. That passed our mark. It gave no value for 2 more. The tests of the method as it's run here weren't blind: the calculation, and our rules for which values count, were refined after results on those cases had been seen, though nothing was fitted to them."}, "values": {"host_band_gap_eV": 1.01, "stable_charges": [0, -4], "further_charges_may_be_stable": true, "transition_levels": [{"charges": "0/-4", "above_valence_band_eV": 1.01, "below_conduction_band_eV": 0.01}]}}}, "agreement": "The functionals r²SCAN+rVV10, HSE06 and DD-RSH-CAM disagree on whether this defect can turn positive (a donor level) or negative (an acceptor level): in r²SCAN+rVV10 it is stable at a charge of +1 and 0; in HSE06 at 0; in DD-RSH-CAM at 0 and −4. A level counts here however deep it is, and needn't dope the crystal. Further charges may be stable in DD-RSH-CAM. No level has a value in two of them. These results aren't independent: the hybrids start from r²SCAN+rVV10's structures and spins, or from each other's, and try no other charge, and r²SCAN+rVV10 takes HSE06's band edges.", "formation_energy_from_the_elements_in_mid_gap": {"about": "The guest comes from its element at 0 K, and any atom that it replaces returns to its own, so no compound limits their chemical potentials. The Fermi level is in the middle of HSE06's gap, and each method has its own lowest charge there. The elements have r²SCAN's structures and magnetic orders in each method, but for weak moments and moves worth under 0.05 eV, and any change that r²SCAN found in a larger supercell is added in each. Unless it's noted otherwise, the r²SCAN and rev-vdW-DF2 values are VASP's, shifted by our DFT code's difference from it on single points in r²SCAN. The HSE06 value comes from the same code and supercells as its levels, with no dispersion forces. The rev-vdW-DF2 value comes from single points in VASP on r²SCAN's structures and spins, at each charge within 0.5 eV of the lowest in r²SCAN. HSE06's and rev-vdW-DF2's formation energies haven't been checked against measurements. HSE06's value rests on elemental Ta, and a hybrid is poorly suited to a metal with partly filled d bands.", "r²SCAN+rVV10": {"program": "VASP, shifted towards our DFT code", "charge": 0, "energy_eV": 2.79}, "HSE06": {"program": "our DFT code", "charge": 0, "energy_eV": 2.85, "by_charge_with_fermi_level_at_valence_band_top_eV": {"0": 2.85}}, "rev-vdW-DF2": {"program": "VASP, shifted towards our DFT code", "charge": 0, "energy_eV": 3.08}, "agreement": {"on_the_sign": "they agree", "spread_eV": 0.29, "spread_as_percent_of_the_mean_size": 10}}, "explaining_quantities": {"about": "These are for the first supercell, and the charges that came out stable, except those whose energy is only an estimate. Each functional relaxes from the last one's structure, and stops once it's predicted to gain under 8 meV more (16 in r²SCAN, after its first step), so distances may be a few hundredths of an Å off its own minimum, or still the last one's. One k-point can split bonds that should be equal, by as much as 6% for a soft centre in a narrow gap, and so a splitting of that size doesn't show a real distortion. A guest's move off its site may be false too. Orbitals are Kohn–Sham ones at the supercell's one k-point, which misses the band edges, and count from that functional's own valence-band top with no correction for the cell's charge, so they aren't transition levels. The nearest atoms needn't all be bonded.", "host_band_edges_on_r²SCAN+rVV10's_structure_with_the_mean_potentials_aligned": {"r²SCAN+rVV10": {"valence_band_top_eV": 0.0, "conduction_band_bottom_eV": 0.5}, "HSE06": {"valence_band_top_eV": -0.2, "conduction_band_bottom_eV": 0.67}}, "host_static_permittivity_in_r²SCAN_principal_values": [16.3, 16.3, 16.3], "r²SCAN+rVV10": {"moments_and_shares": "within VASP's atomic spheres", "nearest_atoms_of_the_replaced_atom_Å": {"Sb": [2.64, 2.64, 2.64, 2.64]}, "by_charge": {"+1": {"nearest_atoms_Å": {"Sb": [2.71, 2.71, 2.72, 2.72]}, "guest_off_its_site_Å": 0.14, "largest_move_of_a_host_atom_Å": 0.15, "the_cell's_moment_μB": 1, "moment_on_the_guest_μB": 0.68, "highest_filled_orbital": {"eV": -0.28, "percent_on_the_guest": 35}, "lowest_empty_orbital": {"eV": 0.09, "percent_on_the_guest": 68}}, "0": {"nearest_atoms_Å": {"Sb": [2.71, 2.71, 2.73, 2.73]}, "guest_off_its_site_Å": 0.08, "largest_move_of_a_host_atom_Å": 0.12, "the_cell's_moment_μB": 2, "moment_on_the_guest_μB": 1.19, "highest_filled_orbital": {"eV": -0.12, "percent_on_the_guest": 60}, "lowest_empty_orbital": {"eV": 0.86, "percent_on_the_guest": 38}}}}, "HSE06": {"moments_and_shares": "Hirshfeld's and Voronoi's, in our DFT code", "nearest_atoms_of_the_replaced_atom_Å": {"Sb": [2.64, 2.64, 2.64, 2.64]}, "by_charge": {"0": {"nearest_atoms_Å": {"Sb": [2.69, 2.69, 2.7, 2.7]}, "guest_off_its_site_Å": 0.06, "largest_move_of_a_host_atom_Å": 0.09, "the_cell's_moment_μB": 2, "moment_on_the_guest_μB": 1.49, "highest_filled_orbital": {"eV": -0.24, "percent_on_the_guest": 45}, "lowest_empty_orbital": {"eV": 1.18, "percent_on_the_guest": 32}}}}, "DD-RSH-CAM": {"moments_and_shares": "Hirshfeld's and Voronoi's, in our DFT code", "nearest_atoms_of_the_replaced_atom_Å": {"Sb": [2.64, 2.64, 2.64, 2.64]}, "by_charge": {"0": {"nearest_atoms_Å": {"Sb": [2.7, 2.7, 2.71, 2.71]}, "guest_off_its_site_Å": 0.08, "largest_move_of_a_host_atom_Å": 0.1, "the_cell's_moment_μB": 2, "moment_on_the_guest_μB": 1.51, "highest_filled_orbital": {"eV": -0.23, "percent_on_the_guest": 43}, "lowest_empty_orbital": {"eV": 1.18, "percent_on_the_guest": 33}}, "-4": {"nearest_atoms_Å": {"Ga": [2.61, 2.62, 2.62], "Sb": [2.66, 2.87, 2.88, 2.89]}, "guest_off_its_site_Å": 1.1, "largest_move_of_a_host_atom_Å": 1.36, "the_cell's_moment_μB": 0, "highest_filled_orbital": {"eV": 0.09, "percent_on_the_guest": 15}, "lowest_empty_orbital": {"eV": 1.41, "percent_on_the_guest": 18}}}}}, "structure": {"host": {"relaxed_in": "r²SCAN+rVV10", "relaxed_by": "our DFT code", "cell": {"a": 6.105}, "sites": [["Ga", "4a", 0, 0, 0], ["Sb", "4c", 0.25, 0.25, 0.25]], "starting_structure": "a calculated one from the Materials Project"}, "defect_in_r²SCAN+rVV10": {"supercell_vectors_Å": [[9.157, 0.0, -9.157], [0.0, 9.157, -9.157], [9.157, 9.157, 0.0]], "the_16_nearest_atoms_from_the_guest_by_charge_Å": {"+1": [["Sb", -1.62, -1.47, 1.6], ["Sb", 1.66, -1.46, -1.58], ["Sb", 1.52, 1.67, 1.51], ["Sb", -1.5, 1.7, -1.51], ["Ga", -0.01, -2.94, -3.06], ["Ga", 0.05, -2.94, 3.1], ["Ga", -3.1, -2.96, -0.01], ["Ga", 3.13, -2.96, 0.05], ["Ga", -3.06, 0.14, -3.06], ["Ga", 3.09, 0.15, 3.08], ["Ga", -3.07, 0.19, 3.1], ["Ga", 3.11, 0.19, -3.07], ["Ga", -3.05, 3.2, 0.04], ["Ga", 3.07, 3.2, -0.01], ["Ga", 0.05, 3.22, -3.07], ["Ga", -0.01, 3.21, 3.09]], "0": [["Sb", -1.59, -1.52, 1.59], ["Sb", 1.6, -1.52, -1.58], ["Sb", -1.54, 1.64, -1.54], ["Sb", 1.55, 1.63, 1.55], ["Ga", -3.07, -3.0, -0.01], ["Ga", 0.0, -3.0, -3.08], ["Ga", 0.02, -3.0, 3.08], ["Ga", 3.09, -3.0, 0.02], ["Ga", -3.07, 0.09, -3.07], ["Ga", -3.07, 0.09, 3.07], ["Ga", 3.07, 0.09, -3.07], ["Ga", 3.08, 0.09, 3.08], ["Ga", -3.06, 3.14, 0.01], ["Ga", 0.01, 3.15, -3.06], ["Ga", 0.0, 3.14, 3.07], ["Ga", 3.07, 3.14, 0.0]]}}}, "notes": {"on all the methods": ["Charges from +2 to −4 were calculated, in a supercell of 54 atoms whose images lie 12.9 Å apart. There, at one mean-value k-point, away from Γ, VASP relaxed 64 defect structures with PBEsol, and then, with r²SCAN+rVV10, the best at each charge that the defect held. A relaxation stops, often at its first step in the second functional, once it is predicted to gain under 4 meV more in the first or 8 meV in the second (16 after its first step), and that gain is counted. One that runs out of steps may have up to 50 meV left. The size correction (after Kumagai and Oba) uses a static permittivity of 16.3. Across a direct gap of only 0.53 eV that permittivity may be too large, and so the correction too small. Of the structures in PBEsol, 24 began from random distortions, at charges of +2, +1, 0 and −1. Where PBEsol left other forms near the best there, the lowest few were relaxed in r²SCAN+rVV10 too. Last, six in PBEsol began from the best structure of a nearby charge. That stage found no clearly lower state that is counted.", "Only the nearest neighbours are listed, so longer bonds may be left out.", "Every value leaves out spin–orbit coupling, which in r²SCAN+rVV10 narrows the host's gap by 0.22 eV (42%). It is strong in the 5d shell of Ta, so any level or spin that involves that shell is less sure.", "The host was relaxed with its symmetry kept. On a coarser k-mesh that both codes took, VASP's gap with the supercell's PAW files differs from our DFT code's in HSE06 by +0.007 eV (+0.8%), and in DD-RSH-CAM by +0.060 eV (+5.9%). The conduction-band bottom is set by our DFT code's gap, so depths below it from VASP's cells would change by as much against VASP's own.", "DD-RSH-CAM's share of exact exchange comes from the electronic permittivity in r²SCAN, and wasn't made self-consistent. Fitted to the screening in the random-phase approximation on r²SCAN's bands, its inverse range is 1.16 Å⁻¹.", "The search can still miss a lower structure. In 91 settled defects of a random sample, twelve further random starting structures at each charge that they held lowered the least energy at some Fermi level by over 0.1 eV in 11, in r²SCAN's first supercell. The median of those falls was 0.4 eV (17% of the gap), and the largest 1.9 eV. Counting unstable charges too, 27 of 424 states fell by over 0.1 eV. This record's values include no such further random structures.", "To scale any error here, 0.1 eV is 11% of this crystal's gap in HSE06. The tests and other runs of ours that the methods' notes cite mostly used earlier builds of the programs."], "on r²SCAN+rVV10": ["Aligned by the mean electrostatic potential, HSE06's valence-band top lies 0.20 eV below r²SCAN+rVV10's, and its conduction-band bottom 0.18 eV above r²SCAN+rVV10's, whose gap is 0.50 eV with the supercell's settings. Unless it is said below, a deep level stays put while those edges move, so its depth changes by that edge's shift.", "With r²SCAN+rVV10, VASP also relaxed the states that are stable or nearly so in a larger supercell, of 128 atoms whose images lie 17.3 Å apart, and corrected them likewise. That changed their energies by 0.00 eV at +2, +0.03 eV at +1, +0.01 eV at 0 and +0.06 eV at −1. In that cell they and the perfect crystal were last relaxed with four k-points in place of one, which by itself changed their energies by up to 0.02 eV. But at −1 the run with four can't be used, as it didn't finish, moved the far atoms too or brought one of the defect's levels into a band. So the energy there is less sure, and takes that change from the nearest charge that has its own. The results include those changes, while the structures are the first cell's. Any other charge takes the change of the nearest one that was repeated. Counting from the valence-band top, the first cell alone gave (+1/0) at 0.06 eV.", "No negative state was found to be stable in the gap (though the crossing (0/−1) lies only 0.21 eV inside the conduction band).", "At a charge of +1, with one unpaired electron and 78% of the atoms' spin on one Ta, it has 4 Sb at 2.72 Å, where Ga had 4 Sb at 2.64 Å. At a charge of 0, with two unpaired electrons and 78% of the atoms' spin on one Ta, it has 4 Sb at 2.72 Å, where Ga had 4 Sb at 2.64 Å.", "At a charge of −4 it or the atoms near it can rearrange, but the best such structure that was found misses being stable by 0.62 eV where it comes nearest: it has 3 Ga at 2.60 Å and 4 Sb at 2.67 to 2.91 Å, where Ga had 4 Sb at 2.64 Å, and lies 1.1 Å off the site, and 3 Ga atoms have moved 1.4 Å towards the defect's site, and two Sb have formed a bond of 3.33 Å.", "Where Ta has a partly filled d or f shell, its levels are less sure, since r²SCAN misplaces such a shell.", "At a charge of +2 and −3, where it isn't stable, the last carriers may be the band's own, which only so small a cell holds near the defect. The level (+1/0) lies inside r²SCAN's own valence band, and would leave the gap if it moved with that edge to HSE06's. The level (+1/0) lies so near the valence-band top that the charge +1 may not be stable.", "The chemical potentials rest on energies at 0 K in r²SCAN+rVV10, by our DFT code, of the elements, the host and any competing phases, each relaxed within its symmetry and searched for lower magnetic states in small cells. Those phases were picked from lists of known and predicted crystals by earlier calculations and learned potentials' estimates, so one may have been missed. Unmeasured cells that seem to be only the host with a little of the guest weren't counted."], "on HSE06": ["Our DFT code then relaxed the perfect cell and seven of the defect's structures in HSE06, on the same lattice but without dispersion forces. The perfect cell's atoms hardly moved. The valence-band top is the perfect cell's highest level, moved by HSE06's step from its k-point to the true top, and the gap of 0.9 eV is HSE06's by our DFT code.", "At each structure's end our DFT code searched for a lower electronic state, with the net spin free. The atoms were held in that search, so it can miss a state that is lower only once they have moved. For the states that count it found none more than 0.03 eV lower.", "With r²SCAN+rVV10, VASP also relaxed the states that are stable or nearly so in a larger supercell, of 128 atoms whose images lie 17.3 Å apart, and corrected them likewise. That changed their energies by 0.00 eV at +2, +0.03 eV at +1, +0.01 eV at 0 and +0.06 eV at −1. In that cell they and the perfect crystal were last relaxed with four k-points in place of one, which by itself changed their energies by up to 0.02 eV. But at −1 the run with four can't be used, as it didn't finish, moved the far atoms too or brought one of the defect's levels into a band. So the energy there is less sure, and takes that change from the nearest charge that has its own. HSE06 wasn't run in that cell, and its energies at those charges are given the same changes. Any other charge takes the change of the nearest one that was repeated.", "The defect is neutral at every Fermi level, with no level found in the gap. No positive state was found to be stable in the gap (though +1 misses by under 0.01 eV). No negative state was found to be stable in the gap (though the crossing (0/−1) lies only 0.19 eV inside the conduction band).", "Counting from the valence-band top, the study from r²SCAN+rVV10's energies, in the same gap, has (+1/0) at 0.04 eV.", "At a charge of 0, with two unpaired electrons and 74% of the atoms' spin on one Ta, it has 4 Sb at 2.70 Å, where Ga had 4 Sb at 2.64 Å.", "At a charge of −4 it can rearrange, but the best such structure that was found misses being stable by 0.72 eV where it comes nearest: it has 3 Ga at 2.60 Å and 4 Sb at 2.65 to 2.91 Å, where Ga had 4 Sb at 2.64 Å, and lies 1.1 Å off the site, and 3 Ga atoms have moved 1.3 to 1.4 Å towards the defect's site.", "The defect's own relaxation in HSE06 gained 0.01 eV at +2, 0.01 eV at +1, 0.01 eV at 0, 0.00 eV at −1, 0.01 eV at −2, 0.02 eV at −3 and 0.01 eV at −4.", "Where Ta has a partly filled d or f shell, its levels are less sure, since its starting structures and spins come from semilocal functionals, and a hybrid too can misplace such a shell."], "on DD-RSH-CAM": ["Our DFT code then relaxed the perfect cell and seven of the defect's structures in DD-RSH-CAM, on the same lattice but without dispersion forces. The perfect cell's atoms hardly moved. The valence-band top is the perfect cell's highest level, moved by DD-RSH-CAM's step from its k-point to the true top, and the gap of 1.0 eV is DD-RSH-CAM's by our DFT code. DD-RSH-CAM's share of exact exchange falls from 100% at short range to 7% at long range, which is the inverse of the crystal's electronic permittivity, and is half way between at 0.4 Å.", "At each structure's end our DFT code searched for a lower electronic state, with the net spin free. The atoms were held in that search, so it can miss a state that is lower only once they have moved. For the states that count it found none more than 0.03 eV lower.", "With r²SCAN+rVV10, VASP also relaxed the states that are stable or nearly so in a larger supercell, of 128 atoms whose images lie 17.3 Å apart, and corrected them likewise. That changed their energies by 0.00 eV at +2, +0.03 eV at +1, +0.01 eV at 0 and +0.06 eV at −1. In that cell they and the perfect crystal were last relaxed with four k-points in place of one, which by itself changed their energies by up to 0.02 eV. But at −1 the run with four can't be used, as it didn't finish, moved the far atoms too or brought one of the defect's levels into a band. So the energy there is less sure, and takes that change from the nearest charge that has its own. DD-RSH-CAM wasn't run in that cell, and its energies at those charges are given the same changes. Any other charge takes the change of the nearest one that was repeated.", "As the Fermi level rises through the gap, the defect's charge goes from 0 to −4. (0/−4) lies 1.01 eV above the valence-band top and 0.01 eV below the conduction-band bottom. It takes more than one electron at once (negative U), and there the charge −1 lies 0.05 eV higher, −2 lies 0.51 eV higher and −3 lies 0.08 eV higher. No positive state was found to be stable in the gap (though the crossing (+1/0) lies only 0.02 eV inside the valence band).", "Counting from the valence-band top, the study from r²SCAN+rVV10's energies, in HSE06's gap of 0.9 eV, has (+1/0) at 0.04 eV. That puts (+1/0) 0.83 eV below HSE06's conduction-band bottom.", "At a charge of 0, with two unpaired electrons and 75% of the atoms' spin on one Ta, it has 4 Sb at 2.71 Å, where Ga had 4 Sb at 2.64 Å. At a charge of −4, it has 3 Ga at 2.62 Å and 4 Sb at 2.66 to 2.89 Å, where Ga had 4 Sb at 2.64 Å, and lies 1.1 Å off the site, and 3 Ga atoms have moved 1.3 to 1.4 Å towards the defect's site, and two Sb have formed a bond of 3.31 Å.", "The defect's own relaxation in DD-RSH-CAM gained 0.01 eV at +2, 0.01 eV at +1, 0.01 eV at 0, 0.01 eV at −1, 0.01 eV at −2, 0.04 eV at −3 and 0.03 eV at −4.", "Where Ta has a partly filled d or f shell, its levels are less sure, since its starting structures and spins come from semilocal functionals, and a hybrid too can misplace such a shell. That near the conduction-band bottom, and at so high a charge, (0/−4) may not lie in the gap at all, given the error of the correction for the cell's size."]}, "run_times": ["HSE06 single point, with a search for lower states, in our DFT code (54 atoms): 175 s on 8 vCPUs (AMD EPYC).", "HSE06 relaxation, with a search for lower states, in our DFT code, 8 runs (54 atoms): 77 to 1,714 s each on 8 vCPUs (AMD EPYC, Intel Xeon).", "HSE06 band edges of the host in our DFT code (2 atoms): 7 s on 16 vCPUs (AMD EPYC).", "DD-RSH-CAM single point, with a search for lower states, in our DFT code (54 atoms): 216 s on 8 vCPUs (AMD EPYC).", "DD-RSH-CAM relaxation, with a search for lower states, in our DFT code, 8 runs (54 atoms): 134 to 2,348 s each on 8 vCPUs (AMD EPYC, Intel Xeon).", "DD-RSH-CAM band edges of the host in our DFT code (2 atoms): 6 s on 16 vCPUs (AMD EPYC).", "HSE06 single point of a reference in our DFT code, 2 runs (1 to 4 atoms): 13 to 23 s each on 8 vCPUs (AMD EPYC).", "r²SCAN+rVV10 single point, with a search for lower states, in our DFT code, 3 runs (54 atoms): 44 to 138 s each on 8 vCPUs (AMD EPYC, Intel Xeon).", "r²SCAN+rVV10 single point of a reference in our DFT code, 2 runs (1 to 4 atoms): 4 to 6 s each on 8 vCPUs (AMD EPYC)."]}